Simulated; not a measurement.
{"formula": "MgScO(BO3)", "space_group": "Pnma", "property": "Seebeck coefficient against doping and temperature", "of": {"carriers": "electrons"}, "method": {"name": "Boltzmann equation at a constant relaxation time, on r²SCAN's bands with spin–orbit coupling", "program": "The DFT code and BoltzTraP2 26.3.1", "known_error": "In our only tests with gaps over 1 eV in r²SCAN, on three oxides and TiCoSb, whose gaps reach 2.2 eV, it fell short of all 14 measured coefficients, typically by a third. Our checks add no k-points between the lines that a note describes, so a value can occasionally be off by several times what they show, above all where many bands cross near an edge, as in a supercell."}, "notes": ["Each mass is that of one parabolic band with as many electrons and the same conductivity or Seebeck coefficient.", "The values without an axis are for grains of all orientations side by side.", "While one sign of carrier conducts, the coefficient depends on how the relaxation time changes with energy, and not on its length. The second set of values has scattering in proportion to the density of states, which in doped crystals missed measurements by more, nearly always falling short, and sometimes had the wrong sign.", "The highest power factor is sought among the dopings of 10¹⁷ to 10²¹ per cm³ that give the coefficient the carriers' own sign, and leave the Fermi level within 0.5 eV of the gap.", "Doping only moves the Fermi level in the static crystal's bands, which is crude at 10²¹ per cm³. Phonon drag and polarons are left out, and whether the crystal can be so doped or so heated isn't calculated.", "The remaining notes are on the crystal's structure and ground state.", "The gap in r²SCAN is typically 20 to 30% too narrow, by our tests."], "caution": "The crystal's structure or ground state is in some doubt; see the notes after the results.", "structure": {"cell": {"a": 9.483, "b": 3.23, "c": 9.336}, "sites": [["Mg", "4c", 0.0961, 0.25, 0.1889], ["Sc", "4c", 0.112, 0.25, 0.5887], ["B", "4c", 0.1785, 0.25, 0.8759], ["O", "4c", 0.0139, 0.25, 0.3878], ["O", "4c", 0.0367, 0.25, 0.8502], ["O", "4c", 0.234, 0.25, 0.0129], ["O", "4c", 0.2655, 0.25, 0.756]], "relaxed_in": "r²SCAN", "starting_structure": "a calculated one from the Open Quantum Materials Database"}, "values": {"net_doping_per_cm3": [1e+18, 1e+19, 1e+20, 1e+21], "seebeck_coefficient_microvolt_per_K": {"300 K": [-652, -454, -258, -76], "600 K": [-714, -516, -318, -122], "900 K": [-757, -558, -360, -165]}, "seebeck_coefficient_with_scattering_by_density_of_states_microvolt_per_K": {"300 K": [-614, -416, -222, -57], "600 K": [-685, -486, -288, -94], "900 K": [-727, -528, -330, -132]}, "seebeck_coefficient_by_axis_microvolt_per_K": {"a": {"300 K": [null, null, null, null], "600 K": [null, null, null, null], "900 K": [null, null, null, -167]}, "b": {"300 K": [-659, -460, -265, -82], "600 K": [-719, -520, -322, -124], "900 K": [-758, -560, -362, -165]}, "c": {"300 K": [-625, -427, -229, -38], "600 K": [-690, -492, -294, -105], "900 K": [-747, -548, -351, -162]}}, "conductivity_over_relaxation_time_1e18_per_ohm_m_s": {"300 K": [0.011, 0.11, 1.1, 8.8], "600 K": [0.0078, 0.078, 0.77, 6.2], "900 K": [0.005, 0.05, 0.49, 4.1]}, "conductivity_over_relaxation_time_by_axis_1e18_per_ohm_m_s": {"a": {"300 K": [null, null, null, null], "600 K": [null, null, null, null], "900 K": [null, null, null, 1.4]}, "b": {"300 K": [0.025, 0.25, 2.4, 21], "600 K": [0.018, 0.18, 1.8, 15], "900 K": [0.012, 0.12, 1.2, 9.8]}, "c": {"300 K": [0.0046, 0.045, 0.43, 2.4], "600 K": [0.0026, 0.025, 0.24, 1.7], "900 K": [0.0015, 0.015, 0.15, 1.2]}}, "fermi_level_above_the_conduction_band_bottom_eV": {"300 K": [-0.14, -0.08, -0.01, 0.08], "600 K": [-0.33, -0.21, -0.09, 0.05], "900 K": [-0.56, -0.38, -0.2, 0.0]}, "conductivity_mass_in_electron_masses": {"300 K": [2.5, 2.5, 2.6, 3.2], "600 K": [3.6, 3.6, 3.7, 4.6], "900 K": [5.6, 5.6, 5.7, 6.8]}, "seebeck_mass_in_electron_masses": {"300 K": [3.4, 3.4, 3.4, 2.6], "600 K": [2.8, 2.8, 2.7, 2.3], "900 K": [2.6, 2.6, 2.5, 2.3]}, "highest_power_factor_over_relaxation_time_1e10_W_per_m_K2_s": {"300 K": 8.9, "600 K": 11, "900 K": 12}, "doping_at_that_power_factor_per_cm3": {"300 K": 3e+20, "600 K": 4e+20, "900 K": 7e+20}, "seebeck_coefficient_at_that_power_factor_microvolt_per_K": {"300 K": -170, "600 K": -190, "900 K": -197}, "gap_of_these_bands_eV": 5.1}, "ground_state": {"method": "r²SCAN", "program": "dft", "energy_above_hull_meV_per_atom": 0, "magnetic_order": "none"}, "notes_on_the_results": {"notes": ["The bands have a gap of 5.10 eV, against a gap of 5.10 eV without spin–orbit coupling.", "Within 0.3 eV of their bottom, the conduction bands have minima at Γ (one valley), at the zone-boundary point k = (0.5, 0, 0) (one valley, 0.03 eV higher), at Γ (one valley, 0.25 eV higher), at Γ (one valley, 0.29 eV higher) and further off at other points. Here k is in the reciprocal axes of the conventional cell. Valleys with a barrier of under 15 meV between them count as one. Where two bands cross, the interpolation can make the crossing look like a valley.", "The sums count the calculated bands' states within 1.2 eV of the band edges, with BoltzTraP2's limit on the Fermi function's argument (fd._FD_XMAX) set to 60. For the second set, our script finds the mean squared velocity at each energy in bins of 0.005 meV, on up to eight randomly shifted k-meshes.", "BoltzTraP2 interpolated the bands from 196 k-points that symmetry leaves distinct, and misses further points near the edges by about 1 meV. The crystal's lattice planes lie up to 9.5 Å apart, so each k-point near a band edge was put on a line of 12 across the zone, at right angles to those planes. As a check, the sums were repeated with lines of half as many, and with a Fourier series that is smoother from one line to the next, each time with other random shifts. That changes the given tables of Seebeck coefficients and conductivities by 4% or less, with a coefficient's size taken as at least 86 μV/K and at most 500. Any that it changes by over 5%, or doesn't give, is null, as is an axis's coefficient wherever its conductivity is. So is any mass or power factor that rests on one, or itself changes by over 10%, or whose best doping isn't settled.", "The remaining notes are on the crystal's structure and ground state.", "Learned potentials relaxed some other structures of this formula and put them higher, and DFT didn't calculate them, so one may still be lower."]}, "run_times": {"this_property": ["r²SCAN+SOC single point with band energies, 2 runs (28 atoms, 32 k-points): 27 s (bands at 61 k-points) and 37 s (bands at 36 k-points) on 16 vCPUs (AMD EPYC).", "r²SCAN+SOC single point with band energies (28 atoms, 32 k-points, bands at 129 k-points): 53 s on 16 vCPUs (Intel Xeon).", "BoltzTraP2, band interpolation and Boltzmann transport, 3 runs (28 atoms, 25 bands): from 32 s (107 irreducible k-points) to 40 s (196 irreducible k-points) on 4 vCPUs (AMD EPYC), summing to 1.9 min.", "BoltzTraP2, band interpolation and search for valleys (28 atoms, 25 bands, 73 irreducible k-points): 2 s on 4 vCPUs (Intel Xeon).", "Together these used 39 vCPU-minutes."]}}